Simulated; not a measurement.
{"formula": "Ba3ScRhO6", "space_group": "R-3c", "property": "large polarons", "method": {"name": "r²SCAN, by Fröhlich's model and Feynman's solution of it, from the band masses, the Born charges and the vibrations at Γ", "program": "dft", "known_error": "In our tests on six simple semiconductors and halides, the electrons' coupling lay within 20% of the value that follows from measurements in five (listed by Devreese, arXiv:cond-mat/0004497) and was half of it in CuCl (whose measured phonon we took from memory), and holes, edges of d or f bands and compounds of Pb, Bi or Po weren't tested."}, "notes": ["Masses are in electron masses, at the polar phonons' energy from each band edge, and α is the Fröhlich coupling. The model leaves out short-range forces, which can trap a carrier whatever its α.", "Here k is in the reciprocal vectors of the cell that is given.", "The remaining notes are on the crystal's structure and ground state.", "In our tests on compounds of Rh, Ir, Pd, Pt or Au with oxygen or a halogen, the gap in r²SCAN was typically 30 to 50% narrower than HSE06's, which may itself be too wide."], "structure": {"cell": {"a": 10.203, "c": 11.256}, "sites": [["Ba", "18e", 0.3681, 0, 0.25], ["Sc", "6a", 0, 0, 0.25], ["Rh", "6b", 0, 0, 0], ["O", "36f", 0.0186, 0.1636, 0.3798]], "relaxed_in": "r²SCAN", "starting_structure": "a guess, made by putting other elements into another crystal's structure, and relaxing or resizing it with learned potentials"}, "values": {"electron_frohlich_coupling": 3.91, "electron_polaron_binding_meV": 206, "electron_polaron_mass_m_e": null, "hole_frohlich_coupling": null, "hole_polaron_binding_meV": null, "hole_polaron_mass_m_e": null, "mean_longitudinal_polar_phonon_meV": 50}, "ground_state": {"method": "r²SCAN", "program": "dft", "energy_above_hull_meV_per_atom": 0, "magnetic_order": "none"}, "notes_on_the_results": {"notes": ["ε∞ is 4.85 and ε₀ is 15.1, and 1/ε∞ − 1/ε₀, as a mean over directions, is 0.140. The longitudinal polar modes that screen most lie between 25 and 74 meV.", "Electrons, at a point near k = (0.42, 0, 0.17): the conductivity mass is 2.9, and α uses ⟨√m⟩² = 2.7. Summed over the polar modes, α is 3.91, and with a mean phonon of 50 meV the length √(ħ/2mω) is 5.3 Å. The polaron is bound by 206 meV, and its mass is 8.5. With the band's anisotropy, the coupling adds to the polaron's mass, to first order, as α = 4.55 would in a round band. By direction and band, the masses run from about 1.2 to 6.3 or more, so one mass stands for them only roughly. So heavy a carrier, with so short a length, may really be a small polaron, which this model doesn't describe. The band is no ellipsoid, and by a rough estimate its warping could change the polaron's mass by over a fifth. So the polaron's mass counts as no value.", "Holes, at Γ: the conductivity mass is 3.9, and α uses ⟨√m⟩² = 4.5. Summed over the polar modes, α is 5.16, and with a mean phonon of 49 meV the length √(ħ/2mω) is 4.2 Å. The polaron is bound by 272 meV, and its mass is 25. With the band's anisotropy, the coupling adds to the polaron's mass, to first order, as α = 7.04 would in a round band. By direction and band, the masses run from about 1.5 to 14 or more, so one mass stands for them only roughly. The polaron's mass is unsure, since at so strong a coupling it rises steeply with any error in α, and the carrier may trap itself. Many carriers would lie further from the edge than the band was followed, so the conductivity mass and the polaron's mass are rough. None of these numbers for the holes counts as a value, since in r²SCAN another valley at a point near k = (0.3, 0.7, 0.11), or a flat stretch of the band, lies within 0.05 eV of their edge, and the model leaves that out.", "Each band within 0.12 eV of an edge is calculated out to 0.4 Å⁻¹ from it, and interpolated smoothly between the calculated directions. The conductivity mass is from the carriers' mean squared speed in those bands, by Boltzmann's weights. Their kT is set to two fifths of the phonons' energy, so that a parabolic band's current would be carried at that energy.", "For the coupling and the range of masses, a band is taken as a parabola in each direction, which understates α and the polaron's mass where it flattens further out. Where it doesn't reach the phonons' energy, the parabola is fitted where it comes nearest to that, and is rough. In the coupling, a split-off band counts by its Boltzmann factor at 300 K, or is left out if it's over 0.04 eV away and flat in some direction. A polaron's mass is the conductivity mass times the factor that Feynman's whole solution gives for the ellipsoid that best fits its band."]}, "run_times": {"this_property": ["r²SCAN DFPT Γ-point phonons, permittivity and Born charges with their ground state (22 atoms, 54 k-points, further k-points of its own for the field's response): 53 s on 16 vCPUs (AMD EPYC).", "r²SCAN single point with band energies, 2 runs (22 atoms, 32 k-points): 13 s (bands at 56 k-points) and 16 s (bands at 197 k-points) on 16 vCPUs (AMD EPYC).", "r²SCAN single point with band energies, 4 runs (22 atoms, 32 k-points): from 12 s (bands at 1 k-point) to 17 s (bands at 11 k-points) on 4 vCPUs (AMD EPYC), summing to 56 s.", "r²SCAN single point with band energies (22 atoms, 32 k-points, bands at 197 k-points): 94 s on 4 vCPUs (Intel Xeon).", "Together these used 32 vCPU-minutes."]}}